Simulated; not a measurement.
{"formula": "CuCr2S4", "space_group": "Fd-3m", "property": "optical response and colour of a metal", "method": {"name": "r²SCAN", "program": "dft", "known_error": "In our tests on 21 metals, its reflectance near 633 nm missed the measured one by 4 percentage points in the median, but by 19 to 28 in copper, TiN and AuAl₂, and in an earlier test by 38 in VN."}, "notes": ["The spectrum is that of independent particles, without local fields or spin–orbit coupling. The free electrons' damping isn't calculated, but taken as 0.1 eV. The transitions between bands are smeared by 0.1 eV, and their lifetimes, which would smooth peaks and dips, are left out.", "A reflectance is a flat surface's at normal incidence, and the colour is that of its mirror reflection in daylight. They and ε are means over polarisations. The film is free-standing and has that mean ε, and the sunlight is AM1.5G. The sphere is far smaller than the wavelength, and a value for a range is a mean over photon energy.", "These are the figures of the magnetic order that is given, and can change much with that order. The plasma energy and colour can be far off if the moments are false.", "The lowest plasmon is taken as the first energy at which ε₁ rises through zero with an ε₂ under 2, or under 5 if that zero is sharp. The strongest peak of energy loss can lie far higher. Over 8 eV ε₁ often grazes zero, so the plasmon can be many eV wide, and another zero could have counted. Its energy hasn't been tested against measurement.", "The remaining notes are on the crystal's structure and ground state.", "Without a U, r²SCAN can turn an insulating sulfide or selenide with moments into a metal, as r²SCAN did GaV₄S₈ in our tests, though most such metals had no gap in HSE06 either.", "r²SCAN can give a metal moments that are too large, or that the real one lacks, and can choose the wrong order."], "values": {"unscreened_plasma_energy_of_free_electrons_eV": 1.74, "lowest_plasmon_eV": 20.86, "interband_onset_eV": null, "reflectance_percent": {"450 nm": 35, "550 nm": 34, "633 nm": 32, "650 nm": 31}, "permittivity_at_633_nm": {"ε1": 11, "ε2": 5.3}, "interband_ε2": {"0.5 eV": 36, "0.75 eV": 8.6, "1 eV": 3.1, "1.25 eV": 3.2, "1.5 eV": 3.3, "2 eV": 5.8, "3 eV": 7.8, "5 eV": 4.5}, "colour_CIELAB": {"L*": 65, "a*": 0, "b*": -1, "C*": 1}, "sunlight_absorbed_by_an_opaque_piece_percent": 67, "daylight_through_a_10_nm_film_percent": 45, "absorption_of_a_small_sphere_in_water_um2_per_um3": {"400 to 700 nm": 9.7, "700 to 1350 nm": 7.3}, "mean_interband_ε2_from_800_to_2500_nm": 7.4}, "structure": {"origin_choice": 2, "cell": {"a": 9.836}, "sites": [["Cu", "8a", 0.125, 0.125, 0.125], ["Cr", "16d", 0.5, 0.5, 0.5], ["S", "32e", 0.2573, 0.2573, 0.2573]], "relaxed_in": "r²SCAN", "starting_structure": "a measured one from the Crystallography Open Database"}, "ground_state": {"method": "r²SCAN", "program": "dft", "energy_above_hull_meV_per_atom": 0, "magnetic_order": "ferromagnetic"}, "notes_on_the_results": {"notes": ["The DFT code found the electrons' ground state again for the spectrum, with its own PAW datasets, at the structure that an earlier build had relaxed. The spectrum's ε₁ includes, at each photon energy, the part from the empty bands above those that are summed, and from the atoms' cores where their datasets allow that.", "The mean ε₁ first rises through zero at 1.01 eV, but with an ε₂ of 3.3 that is too damped to count as a plasmon. With such a loss a zero counts only if its width is under a fifth of its energy, and this one's is 0.22 eV, which depends on the assumed damping. The lowest zero that is sharp, or has little loss, is the plasmon at 20.86 eV.", "Up to 8 eV, the mean ε₂ of the transitions between bands has local peaks of 11 at 3.3 eV and 6.1 at 5.3 eV. It is already over 1 at 0.3 eV, the lowest energy that is looked at, so no onset is given. A clear window, in which it stays under 1 just above the plasmon, is looked for only where the plasmon lies under 5 eV.", "Between 0.5 and 5 eV, a small sphere of it in water absorbs with its most prominent peak at 4.76 eV, where its cross-section for each volume is 63 μm² per μm³ and ε is 0.19 + 5.6i. The sphere's plasmon needs ε₁ near −3.5 and a small ε₂."]}, "run_times": {"this_property": ["r²SCAN single point with independent-particle optics (14 atoms, 7×7×7 k-mesh, 91 empty bands, k·p interpolation between the k-points, spin-polarised): 62 s on 16 vCPUs (Intel Xeon)."]}}